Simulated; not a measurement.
{"formula": "NaPb2OsO6", "space_group": "P2_1/c", "property": "electric field gradients and quadrupole couplings", "method": {"name": "r²SCAN", "program": "dft", "known_error": "These runs use the DFT code's usual PAW data, as the ground state did."}, "notes": ["The gradients are for atoms at rest. Vzz is the tensor's principal value of largest size. A coupling is the size of eQVzz/h, for the isotope's tabulated quadrupole moment Q (Stone, IAEA, INDC(NDS)-0833, 2021). A site's number counts its element's sites in the structure's order.", "Spin–orbit coupling is left out, which can move the gradients at and beside Pb and Os. In our tests it moved some heavy elements' by next to nothing, and Bi's in Bi₂Se₃ by over half.", "We haven't compared a gradient at Pb and Os with measurement, so the known error doesn't cover it.", "The gradients are those of the magnetic state, whose order, uneven filling of the orbitals or slight distortion can give a site a gradient or an asymmetry that the structure's symmetry forbids. Where it makes a site's atoms differ, the largest is given. An NQR line leaves out the hyperfine field of that order, which would split it.", "The gradient at Os depends on how its open d shell is filled, which spin–orbit coupling, left out here, can change. In our tests on four salts of Fe with nearly degenerate d orbitals, the splittings were mostly 1.6 to 3 times too large.", "The remaining notes are on the crystal's structure and ground state.", "Without a U, r²SCAN can turn an insulating oxide or halide with moments into a metal.", "The magnetic orders were compared without spin–orbit coupling, which is strong on Os, and can change which is lowest.", "r²SCAN can give a metal moments that are too large, or that the real one lacks, and can choose the wrong order."], "caution": "Some of these results are doubtful; see the notes after them.", "structure": {"cell": {"a": 5.629, "b": 5.953, "c": 9.807, "beta": 123.88}, "sites": [["Na", "2a", 0, 0, 0], ["Pb", "4e", 0.2325, 0.0503, 0.7391], ["Os", "2d", 0.5, 0, 0.5], ["O", "4e", 0.184, 0.1696, 0.4657], ["O", "4e", 0.2767, 0.7392, 0.4425], ["O", "4e", 0.3706, 0.0463, 0.2765]], "relaxed_in": "r²SCAN", "starting_structure": "a calculated one from the Alexandria database"}, "values": {"sites": {"Na": {"Vzz_1e21_V_per_m2": 0.48, "asymmetry": 0.97, "isotope": "23Na", "quadrupole_coupling_size_MHz": 1.2, "highest_NQR_line_MHz": 0.688}, "Pb": {"Vzz_1e21_V_per_m2": -10.8, "asymmetry": 0.58}, "Os": {"Vzz_1e21_V_per_m2": -4.59, "asymmetry": 0.94, "Vzz_axis": "at 47° to its shortest bond (to O)", "isotope": "189Os", "quadrupole_coupling_size_MHz": 95.4, "highest_NQR_line_MHz": 54.3}, "O1": {"Vzz_1e21_V_per_m2": 2.09, "asymmetry": 0.77, "isotope": "17O", "quadrupole_coupling_size_MHz": 1.29, "highest_NQR_line_MHz": 0.356}, "O2": {"Vzz_1e21_V_per_m2": 1.74, "asymmetry": 0.76, "isotope": "17O", "quadrupole_coupling_size_MHz": 1.08, "highest_NQR_line_MHz": 0.296}, "O3": {"Vzz_1e21_V_per_m2": -3.36, "asymmetry": 0.47, "isotope": "17O", "quadrupole_coupling_size_MHz": 2.08, "highest_NQR_line_MHz": 0.599}}}, "ground_state": {"method": "r²SCAN", "program": "dft", "energy_above_hull_meV_per_atom": 0, "magnetic_order": "ferromagnetic"}, "notes_on_the_results": {"notes": ["By Löwdin's projections in the DFT code, Os's d orbitals hold 5.54 electrons, and dxy + dx²−y² − (dxz + dyz)/2 − dz² is 0.00, with z along the axis of Vzz. These counts move charge from anions to cations, so they compare only between sites with like neighbours, and to about 0.03 electron. A positive imbalance makes Vzz more positive, but uneven p orbitals, which aren't counted, often outweigh it.", "At Na, Pb, O1, O2 and O3, a coarser mesh of k-points may change the gradient by up to a quarter, or by 0.04 × 10²¹ V/m² where it is small.", "Where the asymmetry is near 1, Vzz's sign and axis say little."]}, "run_times": {"this_property": ["r²SCAN single point with electric field gradients (20 atoms, 672 k-points, spin-polarised): 69 s on 16 vCPUs (Intel Xeon).", "r²SCAN single point with electric field gradients on a coarser k-mesh as a check (20 atoms, 336 k-points, spin-polarised): 58 s on 16 vCPUs (Intel Xeon).", "r²SCAN single point (20 atoms, 400 k-points, spin-polarised): 2.5 min on 16 vCPUs (Intel Xeon).", "Together these used 74 vCPU-minutes."]}}